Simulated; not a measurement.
{"formula": "Rb3UF8", "space_group": "I4/mmm", "property": "electric field gradients and quadrupole couplings", "method": {"name": "r²SCAN+U (U = 1 eV on uranium)", "program": "dft", "known_error": "In our tests on 74 crystals, none a known magnet or with a U, 83 quadrupole couplings lay typically 10% from the measured ones, but small ones can be far off, and in four salts with nearly degenerate d orbitals Fe's Mössbauer splittings were mostly 1.6 to 3 times too large."}, "notes": ["The gradients are for atoms at rest. Vzz is the tensor's principal value of largest size. A coupling is the size of eQVzz/h, for the isotope's tabulated quadrupole moment Q (Stone, IAEA, INDC(NDS)-0833, 2021). A site's number counts its element's sites in the structure's order.", "Spin–orbit coupling is left out, which can move the gradients at and beside U. In our tests it moved some heavy elements' by next to nothing, and Bi's in Bi₂Se₃ by over half.", "The gradients are those of the magnetic state, whose order, uneven filling of the orbitals or slight distortion can give a site a gradient or an asymmetry that the structure's symmetry forbids. Where it makes a site's atoms differ, the largest is given. An NQR line leaves out the hyperfine field of that order, which would split it.", "The remaining notes are on the crystal's structure and ground state.", "The ground state's moments on uranium are the spins alone, without the orbital moments that spin–orbit coupling brings. The real moments on uranium, and their order, may be quite different, or they may vanish.", "In our tests on UO₂, CeO₂ and CeF₃, the gap in r²SCAN+U was about 1 to 3 eV too narrow (against the measured gaps in Chen and Kaltsoyannis, J. Phys. Chem. C 126, 11426, 2022; Lukens et al., Chemical Science, 2023; and Itoh et al., Journal of Luminescence, 2009).", "With spin–orbit coupling a gap in r²SCAN+U is usually too narrow, so it needn't be nearer the real one than the gap without.", "r²SCAN+U can choose the wrong magnetic order, or give one to a crystal that really has none."], "caution": "The crystal's structure or ground state is in some doubt; see the notes after the results.", "structure": {"cell": {"a": 6.163, "c": 12.165}, "sites": [["Rb", "2a", 0, 0, 0], ["Rb", "4d", 0, 0.5, 0.25], ["U", "2b", 0, 0, 0.5], ["F", "16m", 0.2062, 0.2062, 0.3952]], "relaxed_in": "r²SCAN+U (U = 1 eV on uranium)", "starting_structure": "a calculated one from the Alexandria database"}, "values": {"sites": {"Rb1": {"Vzz_1e21_V_per_m2": 6.2, "asymmetry": 0.01, "Vzz_axis": "along c", "isotope": "87Rb", "quadrupole_coupling_size_MHz": 20.0, "highest_NQR_line_MHz": 10.0}, "Rb2": {"Vzz_1e21_V_per_m2": -2.73, "asymmetry": 0.0, "Vzz_axis": "along c", "isotope": "87Rb", "quadrupole_coupling_size_MHz": 8.83, "highest_NQR_line_MHz": 4.41}, "U": {"Vzz_1e21_V_per_m2": null}, "F": {"Vzz_1e21_V_per_m2": 6.1, "asymmetry": 0.13}}}, "ground_state": {"method": "r²SCAN+U", "program": "dft", "energy_above_hull_meV_per_atom": 0, "magnetic_order": "ferromagnetic", "kind_of_order_is_decided_in_this_method": false}, "notes_on_the_results": {"notes": ["In 10²¹ V/m², Vzz comes out as +2.64 (asymmetry 0.00) at U. That isn't given as a value, since the f shell may be partly filled, and this calculation can't be relied on for which of its orbitals are filled.", "The remaining notes are on the crystal's structure and ground state.", "The magnetic order is undecided, since the lowest states are too close to rank with confidence.", "The electrons with a U may settle in several states, and this is the lowest that a search found in this cell."]}, "run_times": {"this_property": ["r²SCAN+U single point with electric field gradients (12 atoms, 6×6×6 k-mesh, spin-polarised): 13 s on 16 vCPUs (Intel Xeon)."]}}